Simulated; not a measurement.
{"formula": "BiPS4", "space_group": "Ibca", "property": "the gap in a hybrid whose exact exchange follows the crystal's screening at every distance", "method": {"name": "a range-separated dielectric-dependent hybrid, starting from the crystal as relaxed in r²SCAN+rVV10", "program": "dft", "run_in": "DD-RSH-CAM with spin–orbit coupling", "in_general": "DD-RSH-CAM (Chen et al., 2018, Phys. Rev. Materials 2, 073803) has full exact exchange at short range, and at long range a share 1/ε∞, by r²SCAN. Elements beyond Ni bring spin–orbit coupling, except beside some lanthanides. Zero-point motion is omitted. On 37 semiconductors without O or Cu, at measured cells, its mean error was 0.16 eV, and plain HSE06's 0.22. Many oxides' gaps are 0.5 to 1 eV too wide. The DFT code gives the permittivity, the screening and the levels. Our own scripts fit the range, and find the band edges, taking levels between the k-mesh's points from a like hybrid of shorter range."}, "values": {"band_gap_by_DD-RSH-CAM_in_eV": 2.16, "excess_of_the_least_direct_gap_over_the_band_gap_by_DD-RSH-CAM_in_eV": 0, "electronic_permittivity_by_r²SCAN": 7.49, "inverse_range_of_the_screening_in_Å⁻¹": 1.22}, "structure": {"cell": {"a": 11.058, "b": 10.6, "c": 19.535}, "sites": [["Bi", "8e", 0, 0.25, 0.1059], ["Bi", "8e", 0, 0.25, 0.3624], ["P", "8c", 0.0366, 0, 0.25], ["P", "8d", 0.25, 0.2814, 0], ["S", "16f", 0.0707, 0.0046, 0.6646], ["S", "16f", 0.0958, 0.1108, 0.4964], ["S", "16f", 0.1409, 0.1584, 0.2578], ["S", "16f", 0.2404, 0.1738, 0.0864]], "relaxed_in": "r²SCAN+rVV10", "starting_structure": "a measured one from the Crystallography Open Database"}, "notes_on_the_results": {"notes": ["The DFT code calculated the crystal as relaxed in r²SCAN+rVV10, with no atom moved, and made its orbitals self-consistent in the dielectric-dependent hybrid DD-RSH-CAM. Here its share of exact exchange falls from 100% at short range to 13.3% at long range, and the rest is PBE's. The share is half way down when two electrons are 0.39 Å apart.", "The share at long range is the inverse of the electronic permittivity, which by perturbation theory in r²SCAN is 7.49, the mean of the principal values 7.41, 7.46 and 7.60.", "The inverse range, μ = 1.22 Å⁻¹, is fitted to the screening, as calculated at 2582 wavevectors in the random-phase approximation on r²SCAN's bands.", "Band gap in DD-RSH-CAM, with spin–orbit coupling: 2.16 eV, direct, at the zone-boundary point k = (0, 0, 1). Without the coupling the band gap is 2.52 eV. Here k is in the reciprocal axes of the conventional cell."]}, "run_times": {"this_calculation": ["r²SCAN DFPT permittivity and Born charges with their ground state (48 atoms, 16 k-points, further k-points of its own for the field's response): 1.9 min on 16 vCPUs (AMD EPYC).", "RPA@r²SCAN dielectric matrix at one q-point with its ground state (48 atoms, 1 k-point, 4,776 empty bands, 100 eV screening cutoff): 20 min on 16 vCPUs (AMD EPYC).", "DD-RSH-CAM single point (48 atoms, 9 k-points): 5.5 min on 32 vCPUs (AMD EPYC).", "DD-RSH-CAM's screened stand-in single point with band energies (48 atoms, 9 k-points, bands at 6 k-points): 5.6 min on 32 vCPUs (AMD EPYC).", "r²SCAN+SOC single point with band energies (48 atoms, 9 k-points, with a search for the band edges over many further k-points): 89 s on 16 vCPUs (AMD EPYC).", "DD-RSH-CAM+SOC single point (48 atoms, 9 k-points): 48 min on 32 vCPUs (AMD EPYC).", "DD-RSH-CAM's screened stand-in+SOC single point with band energies (48 atoms, 9 k-points, bands at 2 k-points): 1.8 h on 32 vCPUs (AMD EPYC).", "Together these used 96 vCPU-hours."]}}